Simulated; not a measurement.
{"property": "binding of a point defect to a dislocation", "host": "AlP", "host_structure": "zinc-blende", "dislocation": "30° Shockley partial", "burgers_vector": "1/6⟨112⟩, 2.24 Å long", "line": "⟨110⟩", "glide_plane": "{111}", "core": "Al core", "form": "glide set, with its core atoms paired along the line", "defect": "interstitial O", "series": ["Interstitials at the 30° Shockley partial (Al core) in AlP, by defect", "Interstitial O at the dislocations of AlP, by dislocation"], "definition": "The defect's energy in the perfect crystal less that at its best place found at the core, each over the same cell without it, so that a positive value means attraction. The defect is defined by the atoms added and removed, and may take any shape. The main value has the Fermi level 55% of the way up each method's own gap, which is about as near to the middle as the clean cores stay neutral in HSE06, and on each side the charge that HSE06 makes stable there, among those found. The cores' own bands keep their filling.", "cell": "A periodic cell of 576 atoms, 15.5 Å long along the line, has two straight dislocations of opposite sign, joined by a ribbon of intrinsic stacking fault. Each lies 19 Å from the nearest other, and the cell was strained to cancel its mean stress, except along the line. The two cores are chemically unlike, and can carry opposite charges, which shifts each one's electrostatic potential. One dislocation takes the defect.", "method": "Plane-wave PAW DFT in our DFT code, at 0 K, with no vibrations or spin–orbit coupling. Every run has a cutoff of 330 eV (the middle of its fade, and below the program's default for many elements) and Gaussian smearing of 0.01 eV. r²SCAN relaxed the structures, at its own lattice. The values in HSE06 and a dielectric-dependent r²SCAN hybrid (13.6% exact exchange, which is 1/ε∞ in r²SCAN) are single points on those. Each supercell's energy follows our DFT code's search for lower electronic states, magnetic ones included. The reference is a perfect supercell of 576 atoms with the same length along the line. Forces are under 0.02 eV/Å, at the k-point (¼, ¼, ¼). Charged cells have Kumagai and Oba's correction, with r²SCAN's static permittivity (a mean of 9.5), and the two cells are aligned by the potential at the atoms farthest from the cores. A charge counts only where our own test finds its carriers bound to the defect, and not spread through the cell or along a core. A carrier that only a hybrid's own relaxation would trap is missed.", "search": "At the core the learned potential PET-MAD made 96 relaxations, from unlike hollows and other places and from random leaps. At each charge of the main search another learned potential relaxed 76 starts. In 152 more in all, the interstitial had changed places with a near atom. DFT relaxed 12 structures: the lowest of those, and at other charges its own lowest. The perfect crystal was searched likewise, with 8 in DFT.", "known_errors": "This kind of calculation missed its small check against measurements. In Si, r²SCAN binds neutral O 44% and neutral B 90% more strongly than measured, and neutral Au 53% more weakly, though measurements average over sites. A weaker check of sites, mostly against images of nitride alloys, passed with 9 of 10: in eight cases in GaN, AlN and diamond (four from one experiment) r²SCAN puts the solute on the observed side of the core, as its size alone would, and in GaN it picks the dislocation that gathers more Al, but not the one that gathers more Mg. Binding energies in other hosts, and the charge levels, are unchecked. In 15 repeats, a cell with 1.8 times the atoms changed r²SCAN's binding by 0.025 eV (3%) on average, and by up to 0.08 eV (20%) for a charged dopant in GaAs. In 5, a longer line changed it by 0.016 eV (1%) on average. In 29 random cases, two searches from different seeds, one twice as wide and neither with exchanges of atoms, gave main values within 0.05 eV in 25. For a vacancy and an interstitial in SiC they differed by 0.6 and 0.7 eV (19 and 66%). In 6 cases the energy at some charge differed by over 0.1 eV, so the other charges and the levels are less sure. On 67 bindings in 14 semiconductors, r²SCAN in VASP differed by 0.024 eV (2%) on average, and at most by 0.18 eV (43%), for Cu in InP. That leaves out five in which VASP ended in another spin state, and those in which it gave no value. In 58 tests of r²SCAN, PBEsol and RPBE on small cells, these settings gave forces within 0.5% of those at 600 eV with the default cores.", "doubts": ["Some of these results are doubtful; see the notes after them."], "charge": {"at_the_core": 0, "in_the_perfect_crystal": 0}, "binding_energy_eV": {"r²SCAN": 2.66, "HSE06": 2.48, "dielectric-dependent r²SCAN hybrid": 2.68}, "agreement": "All find attraction. They span 0.20 eV, or 8% of their mean size.", "by_charge": {"+2": {"r²SCAN at the core": "3 Al at 1.75–1.87 Å, 0.0 μB, but not stable while the clean core is neutral, so the core itself may hold these carriers", "r²SCAN in the perfect crystal": "leaves holes in a band"}, "+1": {"r²SCAN at the core": "3 Al at 1.74–1.98 Å, 1.0 μB, but not stable while the clean core is neutral, so the core itself may hold these carriers", "r²SCAN in the perfect crystal": "not calculated"}, "0": {"r²SCAN at the core": "3 Al at 1.74–1.97 Å, 0.0 μB", "r²SCAN in the perfect crystal": "1 P + 1 Al at 1.59–1.69 Å, 0.0 μB", "binding_eV": {"r²SCAN": 2.66, "HSE06": 2.48}}, "−1": {"r²SCAN at the core": "not calculated", "r²SCAN in the perfect crystal": "4 Al at 1.87–1.98 Å, 1.0 μB, and metastable, as freeing carriers to a band gains 0.31 eV"}, "−2": {"r²SCAN at the core": "changes the other dislocation's bonds, probably by passing carriers to it", "r²SCAN in the perfect crystal": "4 Al at 1.95–1.96 Å, 0.0 μB"}}, "charge_levels": {"about": "Transitions between the charges that count, in eV above the perfect crystal's valence edge, so with no shallow, hydrogen-like ones. HSE06 has only the charges that r²SCAN makes stable, or nearly so, in or near its gap, at the core or in the crystal. The core's are given only within the window in which the clean core stays neutral, as judged by the clean array's bands and by opening a bond to trap two carriers. Here it's narrowed by a deeper trap, which separate runs found by relaxing a guest's charged form without the guest.", "r²SCAN": {"crystal's_gap": 1.92, "in_the_perfect_crystal": {"0/−2": 1.35}, "window": [1.04, 1.85], "at_the_core": "none found", "binding_eV_with_the_Fermi_level_at_the_window's_ends": [2.66, 1.66]}, "HSE06": {"crystal's_gap": 2.28, "in_the_perfect_crystal": {"0/−2": 1.7}, "window": [1.26, 2.28], "at_the_core": "none found", "binding_eV_with_the_Fermi_level_at_the_window's_ends": [2.48, 1.32]}}, "by_place": {"about": "r²SCAN's binding at each unlike place that it relaxed, with the charge 0 there and in the perfect crystal.", "columns": ["x from the core's middle (Å)", "y", "the clean site's volume (% over the crystal's)", "nearest atoms", "binding (eV)"], "rows": [[0.8, 0.6, 1.7, "3 Al at 1.74–1.97 Å", 2.66], [-0.6, 0.6, 1.4, "3 Al at 1.74–1.98 Å", 2.66], [-0.2, 1.2, -0.2, "3 Al at 1.75–2.00 Å", 2.6], [0.0, 0.6, 3.3, "2 Al at 1.68 Å", 2.52]]}, "structures_in_r²SCAN": {"about": "Of the main states. Atoms are given in Å from the guest, with z along the line, and at the core y normal to {111}. The crystal's nearest neighbours are 2.37 Å apart. An interstitial's clean site is the six nearest atoms of the clean cell. A Löwdin charge depends on its basis, and suits only a comparison of the two places.", "clean_core": {"period_ang": 7.75, "in_7.75_ang_of_line": {"rings_of_3_4_5_or_7_atoms": {"5": 3}, "atoms_without_their_four_usual_neighbours": {"Al bonded to 1 Al and 3 P": 2}}, "shortest_and_longest_bonds_ang": {"Al–P": [2.32, 2.46], "Al–Al": [2.59, 2.59]}, "least_and_greatest_bond_angle_deg": [87, 127]}, "at_the_core": {"ang_from_the_core's_middle": 1.0, "side": "the extra half-plane's (compressed)", "clean_site's_Voronoi_volume_percent_over_the_crystal's": 1.7, "electron's_potential_energy_at_the_clean_site_over_the_far_atoms'_eV": 0.49, "nearest_atoms": "3 Al at 1.74–1.97 Å", "host_atoms_that_moved_over_0.3_bonds": 0, "Lowdin_charge_e": -0.86, "moment_added_to_the_cell_muB": 0.0, "atoms": ["O 0.00 0.00 0.00", "Al -0.64 0.00 -1.62", "Al -0.48 -0.05 1.70", "Al 1.94 -0.25 -0.16", "P 1.51 -1.23 1.97", "P 1.30 -1.09 -2.37", "P -0.69 2.32 -1.87", "P -0.64 2.25 2.12", "P -2.72 -1.06 -1.49", "P 2.58 2.10 -0.03", "Al -1.73 2.99 0.16", "P -2.56 -1.01 2.37", "Al -3.79 -0.25 0.46", "Al 1.56 2.96 -1.95", "Al 1.57 2.98 1.93", "Al 1.12 -3.47 1.34"]}, "in_the_perfect_crystal": {"nearest_atoms": "1 P + 1 Al at 1.59–1.69 Å", "host_atoms_that_moved_over_0.3_bonds": 0, "Lowdin_charge_e": -0.8, "moment_added_to_the_cell_muB": 0.0, "relaxation_volume_from_the_cell's_pressure_ang3": 12.3, "atoms": ["O 0.00 0.00 0.00", "P 0.03 1.57 -0.24", "Al 0.03 -1.67 -0.23", "Al -1.13 2.08 1.74", "P 1.19 -2.23 1.74", "Al 2.34 2.04 -0.26", "P -2.26 -2.20 -0.27", "Al -1.12 2.01 -2.26", "P 1.17 -2.16 -2.23", "P 0.03 1.10 3.58", "Al 0.03 -1.29 3.59", "P -3.29 1.10 1.67", "P 3.36 1.09 1.66", "Al -3.29 -1.29 1.67", "Al 3.37 -1.30 1.67", "P -3.30 1.08 -2.19", "P 3.37 1.10 -2.18", "Al -3.31 -1.30 -2.19", "Al 3.37 -1.29 -2.18", "P 0.03 1.09 -4.12"]}}, "notes_on_the_results": {"doubts": ["In HSE06 the clean cell would itself take up charge at that Fermi level, so the neutral line isn't the true reference there."]}, "run_times": ["r²SCAN relaxation of the host alone in the dipole's cell, with a search for lower electronic states, in our DFT code (576 atoms): 26 s on one H100.", "a search of a defect's sites and shapes, with the learned potential PET-MAD, 2 runs (576 atoms): 462 to 711 s each on 16 vCPUs (AMD EPYC 9755).", "r²SCAN relaxation of the defect in the dipole's cell, with a search for lower electronic states, in our DFT code, 12 runs (577 atoms): 27 to 61 s each on one H100.", "relaxations with a learned potential, and not DFT, 13 runs (577 atoms): 6 to 23 s each on one shared H100.", "r²SCAN relaxation of the host after the guest has left, in the dipole's cell, with a search for lower electronic states, in our DFT code, 2 runs (576 atoms): 39 to 81 s each on one H100.", "HSE06 single point of the defect in the dipole's cell, with a search for lower electronic states, in our DFT code, 3 runs (577 atoms): 50 to 52 s each on one H100.", "HSE06 single point of the host alone in the dipole's cell, with a search for lower electronic states, in our DFT code (576 atoms): 45 s on one H100.", "r²SCAN relaxation of carriers that the clean core traps, in the dipole's cell, with a search for lower electronic states, in our DFT code, 2 runs (576 atoms): 24 to 43 s each on one H100.", "HSE06 single point of carriers that the clean core traps, in the dipole's cell, with a search for lower electronic states, in our DFT code (576 atoms): 45 s on one H100.", "dielectric-dependent r²SCAN hybrid single point of the defect in the dipole's cell, with a search for lower electronic states, in our DFT code (577 atoms): 68 s on one H100.", "dielectric-dependent r²SCAN hybrid single point of the host alone in the dipole's cell, with a search for lower electronic states, in our DFT code (576 atoms): 65 s on one H100.", "r²SCAN relaxation of the host alone in the perfect supercell, with a search for lower electronic states, in our DFT code (576 atoms): 24 s on one H100.", "r²SCAN relaxation of the defect in the perfect supercell, with a search for lower electronic states, in our DFT code, 8 runs (577 atoms): 28 to 218 s each on one H100.", "HSE06 single point of the defect in the perfect supercell, with a search for lower electronic states, in our DFT code, 2 runs (577 atoms): 51 to 53 s each on one H100.", "HSE06 single point of the host alone in the perfect supercell, with a search for lower electronic states, in our DFT code (576 atoms): 44 s on one H100.", "dielectric-dependent r²SCAN hybrid single point of the defect in the perfect supercell, with a search for lower electronic states, in our DFT code (577 atoms): 70 s on one H100.", "dielectric-dependent r²SCAN hybrid single point of the host alone in the perfect supercell, with a search for lower electronic states, in our DFT code (576 atoms): 68 s on one H100."]}